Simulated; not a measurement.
{"formula": "Ca2Ni4Ge3P", "space_group": "P-4m2", "property": "electric field gradients and quadrupole couplings", "method": {"name": "r²SCAN", "program": "our DFT code", "known_error": "In our tests on 74 crystals, 83 quadrupole couplings of various elements lay typically 10% from the measured ones, and within 25% four times in five, though small ones can be far off."}, "notes": ["The gradients are for atoms at rest. Vzz is the tensor's principal value of largest size. A coupling is the size of eQVzz/h, for the isotope's tabulated quadrupole moment Q (Stone, IAEA, INDC(NDS)-0833, 2021). A site's number counts its element's sites in the structure's order."], "caution": "Some of these results are doubtful; see the notes after them.", "structure": {"cell": {"a": 4.07, "c": 9.518}, "sites": [["Ca", "2g", 0, 0.5, 0.2544], ["Ni", "1a", 0, 0, 0], ["Ni", "1b", 0.5, 0.5, 0], ["Ni", "2g", 0, 0.5, 0.6174], ["Ge", "1c", 0.5, 0.5, 0.5], ["Ge", "2g", 0, 0.5, 0.8723], ["P", "1d", 0, 0, 0.5]], "relaxed_in": "r²SCAN", "starting_structure": "a calculated one from the Alexandria database"}, "values": {"sites": {"Ca": {"Vzz_1e21_V_per_m2": -0.64, "asymmetry": 0.77, "Vzz_axis": "at right angles to c", "isotope": "43Ca", "quadrupole_coupling_size_MHz": 0.631, "highest_NQR_line_MHz": 0.127}, "Ni1": {"Vzz_1e21_V_per_m2": 0.34, "asymmetry": 0.0, "isotope": "61Ni", "quadrupole_coupling_size_MHz": 1.32, "highest_NQR_line_MHz": 0.661}, "Ni2": {"Vzz_1e21_V_per_m2": 0.18, "asymmetry": 0.0, "isotope": "61Ni", "quadrupole_coupling_size_MHz": 0.711, "highest_NQR_line_MHz": 0.356}, "Ni3": {"Vzz_1e21_V_per_m2": -2.69, "asymmetry": 0.39, "isotope": "61Ni", "quadrupole_coupling_size_MHz": 10.5, "highest_NQR_line_MHz": 5.39}, "Ge1": {"Vzz_1e21_V_per_m2": -13.1, "asymmetry": 0.0, "isotope": "73Ge", "quadrupole_coupling_size_MHz": 62.2, "highest_NQR_line_MHz": 10.4}, "Ge2": {"Vzz_1e21_V_per_m2": 0.59, "asymmetry": 0.21, "isotope": "73Ge", "quadrupole_coupling_size_MHz": 2.8, "highest_NQR_line_MHz": 0.465}, "P": {"Vzz_1e21_V_per_m2": -4.97, "asymmetry": 0.0}}}, "ground_state": {"method": "r²SCAN", "program": "our DFT code", "energy_above_hull_meV_per_atom": 67, "magnetic_order": "none"}, "notes_on_the_results": {"notes": ["The gradient at Ni1, Ni2 and Ni3 is less sure than the known error says. In our repeats of gradients over 0.3 × 10²¹ V/m² that passed our other checks, our DFT code's and VASP's sizes differed by over a quarter at 17 of 48 sites of Ni and 12 of 44 of Ir, against 4% of all others.", "At Ni1, Ni2, Ni3, Ge1, Ge2 and P, a coarser mesh of k-points may change the gradient by up to a quarter, or by 0.04 × 10²¹ V/m² where it is small."]}, "run_times": {"this_property": ["Our DFT code, r²SCAN single point with electric field gradients (10 atoms, 2,352 k-points): 60 s on 16 vCPUs (Intel Xeon).", "Our DFT code, r²SCAN single point with electric field gradients (10 atoms, 1,210 k-points): 1.9 min on 4 vCPUs (Intel Xeon).", "Together these used 23 vCPU-minutes."]}}